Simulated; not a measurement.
{"property": "XPS core-level shifts at a defect", "host": "bixbyite Y₂O₃", "formula": "Y2O3", "space_group": "Ia-3", "defect": "Si on a site of Y next to a vacancy of O", "symbol": "Si_Y–v_O(-1)", "charge": -1, "series": ["Core-level shifts of Si in bixbyite Y₂O₃", "Core-level shifts of the host's atoms around a guest on a site of Y next to a vacancy of O in bixbyite Y₂O₃"], "method": "Every value is calculated by DFT, and not measured, in the plane-wave PAW program VASP 6.6.1. The cell has 160 sites, on a lattice from r²SCAN in our DFT code, with one mean-value k-point, a cutoff of 410 eV and the PAW files O, Si_GW and Y_sv. The start is the lowest state of this charge in an earlier search of many sites, shapes and spins, in r²SCAN and HSE06. Its relaxation is in the meta-GGA r²SCAN, as a closed shell. That state's bonds, charges and core levels are used to choose at most three atoms, within 5.5 Å of the defect. On that structure, r²SCAN, the screened hybrid HSE06 and the GGA PBEsol give each one's binding energy as the difference of two total energies (ΔSCF), without and with a whole core hole. Its electron leaves the cell, the valence electrons relax, and the atoms and the other core electrons are held. The hole has no spin, and there is no spin–orbit coupling. Such an energy holds a constant of the PAW file, so only its shift is given, from a reference in the same supercell. Our own code aligns each cell with the perfect one by its far atoms' core levels, and takes out the potential of a charged defect's images, as Kumagai and Oba's point charges (Phys. Rev. B 89, 195205) in the crystal's calculated static permittivity. Bader charges are from critic2, with the smooth valence density summed in the whole density's basins, so they can differ from all-electron ones. The warm-ups start from neutral atoms' density, which in a charged cell draws a harmless warning from VASP's mixer (BRMIX).", "definitions": "A positive shift is to a higher binding energy. It's that between two peaks of one sample, with one Fermi level, in the limit of few defects. A defect that moves the Fermi level also moves all the peaks together, which isn't counted. A charged defect's own potential is counted, with no screening by free carriers or by a nearby defect of the other sign. The initial-state part is from the Kohn–Sham core level in the ground state, and the screening part is the rest, which is negative where the electrons screen the hole better than at the reference. The final state is the one that an SCF with a closed shell reached, and there are no satellites, widths or intensities. Few atoms lie beside a dilute defect, so a shift doesn't show that its peak could be seen. A small v is a vacancy.", "lab_check": "This method missed its lab check, whose mark was a mean miss of 25%. On 36 shifts of a host's atom with one or two known bonds changed, r²SCAN's mean miss was 0.63 eV, or 56% of the measured shifts' mean size (59% in HSE06 and 52% in PBEsol). Of the 34 that were measured at 0.3 eV or more, it gave 33 the right sign and 1 almost no shift, but it gave the smaller shift of Si–H in silicon the wrong sign. All are lines of O, C, Si, Ge or As, so no metal's line was checked, and none was measured at a lone defect in a bulk crystal. They are of the same bond at a surface, at an interface or in a film, where its strain, screening and charge differ. Our shift was too large in 13 of the 14 where our defect was charged (mostly O–H), and too small in 15 of the 22 where it was neutral. On 6 shifts between two forms of a guest, mostly in heavily doped or implanted samples, r²SCAN's mean miss was 2.55 eV (89%), with every sign right. Most of that miss is from two shifts in SiO₂ between forms of opposite charge, which it made about 2.5 times too large.", "known_error": "In our tests in r²SCAN, a cell about twice as large moved 35 shifts at 16 charged defects by a mean 0.02 eV (1.5% of their mean size) and at most 0.08, and 12 shifts at 6 neutral ones by a mean 0.04 eV (6%) and at most 0.15, at a deep defect in silicon. A cutoff of 600 eV with harder PAW files for the light elements moved 20 shifts by a mean 0.01 eV (0.7%). Like atoms' core levels in the perfect cells differ by up to 0.04 eV, and mostly by under 0.01, so a shift of under 0.1 eV means little. Searching 61 defects again, with three times the random moves, found a lower state at 7 of their 183 stable charges (4%).", "notes": ["In our tests on a few gas molecules, the frozen core of this PAW file for Si made Si 2p shifts about 10% larger than all-electron ΔSCF's in PySCF with bonds to F or Cl, and about 20% with bonds to O."], "lines": [{"line": "Si 2p", "atom": "Si1", "which": "the defect's own Si", "neighbours_in_r²SCAN": "2 O at 1.73 Å and 2 Y at 2.96 to 2.99 Å", "Bader_charge_in_r²SCAN_e": 0.61, "against": "the line of Si_Y(+1) in the same crystal", "shift_eV": {"r²SCAN": -3.09, "HSE06": -3.05, "PBEsol": -2.66}, "agreement_between_methods": "The three methods agree on the sign. They span 0.43 eV, or 15% of their mean size.", "parts_in_r²SCAN_eV": {"initial_state": -1.8, "screening": -1.29}, "alignment_and_images_included_in_r²SCAN_eV": -0.48, "reference_sites_in_r²SCAN": [{"neighbours": "4 O at 1.69 Å", "Bader_charge_e": 3.16}]}, {"line": "O 1s", "atom": "O2", "which": "the O whose bonds the defect changes most, or one of several such, which is on or near a site of its own, 1.7 Å from the nearest part of the defect", "neighbours_in_r²SCAN": "1 Si at 1.73 Å and 3 Y at 2.38 to 2.42 Å", "Bader_charge_in_r²SCAN_e": -1.59, "against": "the line of O in the perfect crystal", "shift_eV": {"r²SCAN": 0.59, "HSE06": 0.57, "PBEsol": 0.56}, "agreement_between_methods": "The three methods agree on the sign. They span 0.03 eV, or 5% of their mean size.", "parts_in_r²SCAN_eV": {"initial_state": 0.62, "screening": -0.03}, "alignment_and_images_included_in_r²SCAN_eV": -0.25, "reference_sites_in_r²SCAN": [{"neighbours": "4 Y at 2.25 to 2.33 Å", "Bader_charge_e": -1.47}]}, {"line": "Y 3d", "atom": "Y6", "which": "the Y whose bonds the defect changes most, or one of several such, which is on or near a site of its own, 2.4 Å from the nearest part of the defect", "neighbours_in_r²SCAN": "5 O at 2.14 to 2.38 Å", "Bader_charge_in_r²SCAN_e": 2.12, "against": "the line of Y on the same kind of site in the perfect crystal", "shift_eV": {"r²SCAN": -0.48, "HSE06": -0.48, "PBEsol": -0.44}, "shift_from_the_mean_line_of_all_its_sites_eV": {"r²SCAN": -0.51, "HSE06": -0.51, "PBEsol": -0.47}, "agreement_between_methods": "The three methods agree on the sign. They span 0.04 eV, or 9% of their mean size.", "parts_in_r²SCAN_eV": {"initial_state": -0.17, "screening": -0.31}, "alignment_and_images_included_in_r²SCAN_eV": -0.24, "reference_sites_in_r²SCAN": [{"share": 0.25, "neighbours": "6 O at 2.28 Å", "Bader_charge_e": 2.21, "shift_from_the_mean_eV": 0.08}, {"is_this_atom's": true, "share": 0.75, "neighbours": "6 O at 2.25 to 2.33 Å", "Bader_charge_e": 2.2, "shift_from_the_mean_eV": -0.03}]}], "structure_in_r²SCAN": {"shape": "One Si lies between the sites, with 2 O at 1.73 Å and 2 Y at 2.96 to 2.99 Å. A 6-fold site of Y is empty, 1.26 Å from the Si. A 4-fold site of O is empty, 2.11 Å from the Si. The two empty sites are 2.27 Å apart. The empty site of Y is of kind 2 of 2, which has 6 O at 2.25 to 2.33 Å in the perfect crystal.", "largest_force_eV_per_Å": 0.03, "triplet_above_the_closed_shell_at_this_structure_and_k_point_eV": 0.78, "nearest_and_most_shifted_atoms": {"columns": "atom, x, y and z (Å from the defect's middle), Bader charge (e), and initial-state shift (eV; O 1s, Si 2p and Y 3d) from its own site in the perfect crystal, or for one of the defect's own atoms from its reference", "rows": ["Si1 0.866 -0.018 -0.135 +0.61 -1.80", "O2 1.458 -1.578 0.313 -1.59 +0.62", "O3 1.430 0.224 -1.752 -1.58 +0.59", "Y4 0.471 2.268 1.829 +2.05 -0.05", "Y5 -2.375 -0.796 1.875 +2.09 -0.11", "Y6 -2.355 1.953 -0.500 +2.12 -0.17", "O7 -1.036 -2.233 -2.605 -1.42 -1.05", "O8 -1.502 -2.411 0.719 -1.44 -0.76", "O9 -1.505 1.030 -2.229 -1.43 -0.77", "O10 -0.914 3.448 0.385 -1.48 -0.04", "O11 -3.668 0.360 0.412 -1.48 -0.09", "Y12 2.953 -0.547 1.893 +2.13 -0.26", "Y13 2.947 1.956 -0.991 +2.15 -0.18", "O14 1.474 0.721 3.063 -1.46 -0.18", "O15 -1.267 3.084 3.251 -1.48 -0.26", "O16 4.163 0.869 0.547 -1.46 -0.25", "Y17 -2.298 -3.293 -1.119 +2.20 -0.51", "Y18 -2.323 -0.690 -3.367 +2.20 -0.64", "Y19 0.278 -3.700 -3.417 +2.19 -0.46"]}, "references": {"Si_Y(+1)": "One Si lies 0.36 Å from a 6-fold site of Y, with 4 O at 1.69 Å. The site of Y that holds Si is of kind 2 of 2, which has 6 O at 2.25 to 2.33 Å in the perfect crystal."}, "primitive_cell_Å": ["5.3045 5.3045 5.3045", "5.3045 -5.3045 -5.3045", "-5.3045 5.3045 -5.3045"], "supercell_matrix": [[-1, 1, 0], [0, -1, 1], [1, 2, 1]], "nearest_image_Å": 15}, "run_times": ["r²SCAN relaxation in VASP, with core levels and a triplet's single point, 2 runs (159 to 160 atoms): 1,134 to 1,591 s each on 16 vCPUs (Intel Xeon).", "r²SCAN relaxation of the perfect cell in VASP, with core levels and Bader charges (160 atoms): 566 s on 16 vCPUs (AMD EPYC).", "r²SCAN single point in VASP, and its Bader charges in critic2, 3 runs (159 to 160 atoms): 419 to 779 s each on 16 vCPUs (AMD EPYC).", "r²SCAN single points without a core hole and with each, in VASP, from a semilocal warm-up, 4 runs (159 to 160 atoms): 598 to 3,806 s each on 16 vCPUs (AMD EPYC, Intel Xeon).", "HSE06 single point without a core hole, in VASP, from a semilocal warm-up, 3 runs (159 to 160 atoms): 3,844 to 4,170 s each on 16 vCPUs (AMD EPYC).", "HSE06 single point with a core hole, in VASP, from a semilocal warm-up, 7 runs (159 to 160 atoms): 2,562 to 4,532 s each on 16 vCPUs (AMD EPYC, Intel Xeon).", "PBEsol single points without a core hole and with each, in VASP, from a semilocal warm-up, 4 runs (159 to 160 atoms): 494 to 1,552 s each on 16 vCPUs (AMD EPYC).", "PBEsol single point without a core hole, in VASP, from a semilocal warm-up (160 atoms): 256 s on 16 vCPUs (AMD EPYC)."]}